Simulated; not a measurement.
{"formula": "Tm2ReC2", "space_group": "Pnma", "property": "orbital make-up of the electronic states", "method": {"name": "r²SCAN, with Löwdin's projections of the states", "program": "our DFT code", "known_error": "In our tests on 61 crystals, our DFT code and VASP agreed within 0.05 eV on a centre and 1 point on a share nine times in ten, but another choice of orbitals often changes a share by 10 to 60% of itself, and typically moves a centre by 0.1 eV, or by 0.3 for an early metal's d and 0.7 for a metal's p."}, "notes": ["Our DFT code projects the states on free atoms' orbitals, made orthogonal by Löwdin's method, and our own script averages over energy, so counts and shares are approximate.", "A shell's centre is the mean energy of the middle 80% of its filled states, over all its element's atoms, and its marks are the means around their 10% and 90% points. Its count includes its share of the bonds, so a formally empty shell has one too.", "Energies are from the Fermi level, and states are counted down to −12 eV, or −17 for Tm 5d and C 2p. A shell may have gaps between its marks, so its centre is a mean and needn't be a level. Weight in a distant band can pull a mark far out, and the centre too.", "Densities of states are of both spins, and are converged to about 5%, except beside narrow peaks and in dips. Those at the Fermi level are averaged over about 0.1 eV, so beside a steep edge they take in its tail.", "The rest of the states lies in shells that aren't named, such as most elements' outer s, or in no orbital, as between the atoms. Most metals' empty p shells aren't projected on, so their neighbours' counts and shares take in part of that weight.", "The d shell of Tm is wide enough to take in part of the neighbours' states, so its weight in the filled states and at the Fermi level can be too high.", "These states are calculated without spin–orbit coupling, which would split Re 5d.", "The remaining notes are on the crystal's structure and ground state.", "Tm is calculated as trivalent, with its 4f electrons held in the core, so their moment and levels are left out. Its PAW file is pslibrary's, regenerated with an added f projector that was set by agreement with VASP.", "The ground state's values with spin–orbit coupling are our DFT code's without it, plus the changes that VASP finds in r²SCAN, since our DFT code can't add it with our PAW files that hold 4f electrons in the core."], "values": {"filled_shells": {"Tm 5d": {"electrons_per_atom": 2.0, "centre_eV": null, "lower_mark_eV": null, "upper_mark_eV": -0.5}, "Re 5d": {"electrons_per_atom": 5.6, "centre_eV": -3.31, "lower_mark_eV": null, "upper_mark_eV": -1.0}, "C 2p": {"electrons_per_atom": 3.3, "centre_eV": -3.51, "lower_mark_eV": -5.4, "upper_mark_eV": -1.6}}, "states_at_the_fermi_level_per_eV_per_atom": 0.35, "mean_states_per_eV_per_atom_in_ranges_from_the_fermi_level": {"−1.5 to 0 eV": 0.39, "−0.3 to 0 eV": 0.33, "0 to 0.3 eV": 0.24, "0 to 1.5 eV": 0.37}, "shares_at_the_fermi_level_percent": {"Tm 5d": 46, "Re 5d": 24, "C 2p": 15, "the rest": 15}, "states_at_the_fermi_level_per_eV_per_atom_of_its_element": {"Tm 5d": 0.4, "Re 5d": 0.42, "C 2p": 0.13}}, "structure": {"cell": {"a": 6.48, "b": 5.009, "c": 9.709}, "sites": [["Tm", "4c", 0.0354, 0.25, 0.2168], ["Tm", "4c", 0.1772, 0.25, 0.5577], ["Re", "4c", 0.2174, 0.25, 0.8684], ["C", "4c", 0.3251, 0.25, 0.0521], ["C", "4c", 0.4494, 0.25, 0.7409]], "relaxed_in": "r²SCAN", "starting_structure": "a calculated one from the Materials Project"}, "ground_state": {"method": "r²SCAN", "program": "our DFT code", "energy_above_hull_meV_per_atom": 0, "magnetic_order_without_4f_moments": "none"}, "notes_on_the_results": {"notes": ["Part of Tm 5d lies far down, among the s bands, which pull its lower mark down to −9.3 eV, and can pull its centre too, which comes out at −3.02 eV, so neither is given as a value.", "Part of Re 5d lies far down, among the s bands, which pull its lower mark down to −7.0 eV, so that isn't given as a value.", "Within 1.5 eV of the Fermi level the density of states, per eV and atom and averaged over about 0.1 eV, is highest (0.60) at −0.85 eV. It stays above half of that from −1.43 to −0.53 eV. Within 1.5 eV of the Fermi level it is lowest (0.16) at +0.35 eV."]}, "run_times": {"this_property": ["Our DFT code, r²SCAN single point with density of states (20 atoms, 168 k-points, 910-point k-mesh for the density of states): 59 s on 16 vCPUs (AMD EPYC)."]}}